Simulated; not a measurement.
{"formula": "Sn2P2S6", "space_group": "Pc", "property": "band gap's change with temperature", "method": {"name": "the non-adiabatic theory of Allen, Heine and Cardona, with r²SCAN's electrons and harmonic phonons from displaced atoms in a supercell", "program": "VASP 6.6.1, with our DFT code for the Born charges and the electronic permittivity; UPET 0.3.1 for the learned potentials; phonopy 4.13.0 to test the phonons; and our own scripts for the force constants, the longest polar waves and Fröhlich's estimate", "known_error": "In our tests on tetrahedral group IV, III–V and II–VI semiconductors, 12 slopes near 300 K were typically 12% off measurement, mostly too gentle, and 15 zero-point shifts 40% off (most against the values in Miglio et al., arXiv:2011.12765), mostly too large in size, but other crystals may err far more: in LiH the method missed nearly all of the gap's measured fall from 0 to 300 K."}, "notes": ["Each shift, and each change of the cell, is from the static crystal, whose atoms are at rest. A band edge's shift is positive upward in energy. The edges' wave vectors are the ground state's, and a real or warm crystal may order its valleys otherwise. Excitons, spin–orbit coupling and the phonons' anharmonicity are left out.", "The phonons were calculated in one supercell, of 80 atoms and with one wave vector for its electrons, and interpolated to a mesh of 12×12×8, with a correction for longer polar waves.", "A broadening of the levels by 20 meV leaves the polar phonons' part of the slope unsure by about 20%, and usually too steep.", "The interpolation has the atoms' dipoles but not their quadrupoles, which overstates the piezoelectric coupling to sound, and can steepen the gap's fall by a few hundredths of a meV/K.", "The vibrations are calculated without rVV10, in the cell that was relaxed with it.", "The real gap of some compounds of divalent Sn widens with warming. If this is such a crystal, even the slope's sign may be wrong. After our tests, and with our DFT code, this method gave PbTe +0.03 meV/K in all and −0.08 at a fixed lattice, against a measured +0.3 to +0.5 (quoted in arXiv:1809.02643).", "Fröhlich's binding, αħω, is what the field of the polar phonons alone would give a carrier at its band edge, and is only for comparison. Its mass is the square of the mean of √m over directions and over the edge's bands, a polar phonon's energy from the edge.", "A band edge's k is in the reciprocal vectors of the cell that is given.", "The remaining notes are on the crystal's structure and ground state.", "The gap in r²SCAN+rVV10 is typically 20 to 30% too narrow, by our tests."], "caution": "Some of these results are doubtful; see the notes after them.", "values": {"slope_at_300_K_meV_per_K": null, "zero_point_shift_meV": null, "shift_at_300_K_meV": null, "change_from_0_to_300_K_meV": null, "band_gap_at_300_K_in_r²SCAN+rVV10_eV": null, "by_vibrations_at_a_fixed_lattice": {"slope_at_300_K_meV_per_K": -0.88, "zero_point_shift_meV": -165, "shift_at_300_K_meV": -363}, "valence_edge_at_a_fixed_lattice": {"at": "a point near k = (0, 0.31, 0)", "slope_at_300_K_meV_per_K": 0.41, "zero_point_shift_meV": 79, "shift_at_300_K_meV": 171}, "conduction_edge_at_a_fixed_lattice": {"at": "a point near k = (0.5, 0.21, 0)", "slope_at_300_K_meV_per_K": -0.47, "zero_point_shift_meV": -86, "shift_at_300_K_meV": -192}, "frohlich_coupling": {"hole": 2.9, "electron": 2.4}, "frohlich_binding_meV": {"hole": 59, "electron": 50}, "frohlich_mass_m_e": {"hole": 1.1, "electron": 0.82}, "mean_electronic_permittivity": 7.3, "mean_static_permittivity": 28.1, "mean_polar_phonon_meV": 21, "mean_phonon_meV": 29, "rms_displacement_along_one_axis_pm": {"P": {"0 K": 4.9, "300 K": 11.4}, "S": {"0 K": 5.8, "300 K": 13.5}, "Sn": {"0 K": 5.0, "300 K": 15.6}}}, "measured": ["Measured: static permittivity 300 (ferroelectric, single crystal, along x-axis, 298 K, eps11, at 1 kHz, brown crystal).", "Measured: static permittivity 230 (ferroelectric, single crystal, along x-axis, 298 K, eps11, at 1 kHz, nominally pure yellow crystal)."], "structure": {"cell": {"a": 6.541, "b": 7.46, "c": 11.526, "beta": 123.87}, "sites": [["Sn", "2a", 0, 0.1128, 0], ["Sn", "2a", 0.4479, 0.3689, 0.5081], ["P", "2a", 0.0687, 0.3649, 0.6446], ["P", "2a", 0.3227, 0.1444, 0.7764], ["S", "2a", 0.0957, 0.0539, 0.259], ["S", "2a", 0.3021, 0.4452, 0.1553], ["S", "2a", 0.4797, 0.0648, 0.6733], ["S", "2a", 0.5567, 0.2394, 0.971], ["S", "2a", 0.8394, 0.2515, 0.4547], ["S", "2a", 0.8964, 0.4525, 0.7353]], "relaxed_in": "r²SCAN+rVV10", "starting_structure": "a measured one from the Crystallography Open Database"}, "ground_state": {"method": "r²SCAN+rVV10", "program": "our DFT code", "energy_above_hull_meV_per_atom": 0, "band_gap_eV": 2.13, "band_gap_with_spin_orbit_eV": 2.1, "magnetic_order": "none"}, "notes_on_the_results": {"notes": ["The thermal expansion is left out, since in the learned potential PET-OMAD, which relaxes the structure in place of DFT, some modes change so steeply with strain that the approximation fails by 300 K, as it does near a soft mode or in a very anharmonic crystal.", "Taken at face value it gives a mean linear coefficient of −16.2 × 10⁻⁶/K.", "Without the expansion there are no totals, and the values at a fixed lattice aren't those of a real crystal.", "Halving that mesh moves the shifts at 0 and 300 K by 25 and 19 meV, and the slope by 0.18 meV/K, so they are rough.", "The conduction edge's shift was taken 0.04 Å⁻¹ from it, at the nearest point that the sums' meshes hold, which makes it less sure.", "In a first supercell, of 40 atoms, a phonon branch came out imaginary or nearly so between the calculated wave vectors, so the run was repeated in one of 80 atoms, whose result this is.", "In the first supercell the gap's shifts at a fixed lattice, at 0 and 300 K, were −166 and −542 meV, with a slope of −1.478 meV/K, and may be far off.", "In VASP's runs for the vibrations, the gap between the wave vectors of the ground state's edges is 2.18 eV before any shift."]}, "run_times": {"this_property": ["Our DFT code, r²SCAN single point (20 atoms, 36 k-points): 14 s on 4 vCPUs (AMD EPYC).", "Our DFT code, r²SCAN DFPT permittivity and Born charges with their ground state (20 atoms, 36 k-points, further k-points of its own for the field's response): 56 s on 16 vCPUs (AMD EPYC).", "The learned potential PET-OMAD, relaxation, and quasi-harmonic phonons in supercells (20-atom unit cell): 1.9 min on 16 vCPUs (AMD EPYC).", "Our DFT code, r²SCAN+rVV10 single point with band energies, 2 runs (20 atoms, 24 k-points, bands at 1 k-point): 13 to 18 s each on 4 vCPUs (AMD EPYC).", "Our DFT code, r²SCAN+rVV10 single point with band energies, 2 runs (20 atoms, 24 k-points, bands at 20 k-points): 11 s each on 16 vCPUs (AMD EPYC)."]}}